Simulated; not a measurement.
{"formula": "BiNiO3", "space_group": "P-1", "property": "relaxed structure and formation energy", "method": {"name": "r²SCAN+U (U = 2.4 eV on Ni)", "program": "dft", "known_error": "On oxides and halides with a U in our tests, it missed measured formation enthalpies by 0.03 eV per atom and volumes by 1% on average. Its competing phases and elements may have used any of our builds. Put on one zero, their energies agreed within 0.13 meV per atom in nine of ten, but about one magnetic run in fifty ended in another state."}, "notes": ["The values with spin–orbit coupling rest on a further run, with no atom moved and the spins started along c. All the others leave it out. In our tests on four compounds of Pb, formation energies lay 0.12 eV per atom below measured enthalpies on average without the coupling, and 0.03 below with it.", "The hull is built from a list of measured and predicted phases of these elements, in the same method. Most of those were relaxed by a learned potential and then loosely by DFT, which in a few left the potential's cell as it was.", "The energies of the metals with a U, and of O₂, F₂ and Cl₂, each have a shift that is fitted to measured formation enthalpies.", "A label such as Bi1 counts that element's sites, in the structure's order.", "The measured crystal that matches it was made under high pressure, and may be only metastable at normal pressure.", "The formation energy is relative to rhombohedral Bi, Ni's fitted energy and O₂'s fitted energy.", "In our tests on oxides of divalent Mn or Ni, the gap in r²SCAN with a U was mostly too narrow, by up to 1.8 eV.", "r²SCAN+U can choose the wrong magnetic order, or give one to a crystal that really has none."], "values": {"formation_energy_eV_per_atom": -1.187, "energy_above_hull_meV_per_atom": 26, "band_gap_eV": 0.89, "gap_is_direct": false, "least_direct_gap_eV": 1.09, "density_g_per_cm3": 8.87, "volume_Å3_per_atom": 11.82, "magnetic_order": "ferrimagnetic", "kind_of_order_is_decided_in_this_method": true, "net_moment_μB_per_formula_unit": 0.0, "formation_energy_with_spin_orbit_eV_per_atom": -1.094, "band_gap_with_spin_orbit_eV": 0.9, "dimensions_of_bonding": 3, "is_polar": false, "nearest_neighbours_Å": {"Ni–O": 2.02, "Bi–O": 2.08}, "neighbours": {"Bi1": "7 O at 2.17 to 2.79 Å [1 more O at 3.15 Å]", "Bi2": "6 O at 2.08 to 2.36 Å", "Ni1, Ni2 and Ni4": "6 O at 2.03 to 2.12 Å [NiO₆ octahedron, angles 78 to 102°]", "Ni3": "6 O (2 at 2.02, 2 at 2.04 and 2 at 2.24 Å) [NiO₆ octahedron, uneven bonds, angles 86 to 94°]", "O1, O3 and O4": "2 Ni at 2.03 to 2.24 Å and 2 Bi (1 at 2.08 to 2.17 and 1 at 2.47 to 2.55 Å)", "O2 and O6": "2 Ni at 2.02 to 2.12 Å and 2 Bi at 2.16 to 2.36 Å", "O5": "2 Ni at 2.06 and 2.11 Å and 3 Bi (1 at 2.17, 1 at 2.36 and 1 at 2.79 Å)"}, "shortest_distances_of_other_pairs_Å": {"Bi–Ni": 2.98, "Bi–Bi": 3.54, "Ni–Ni": 3.86}, "lowest_mixture_of_other_formulas": [{"formula": "Ni7O8", "space_group": "Fm-3m", "share_of_atoms": 0.429, "formation_energy_eV_per_atom": -1.166, "structure_is_from": "our own calculations"}, {"formula": "Bi4O7", "space_group": "P-1", "share_of_atoms": 0.314, "formation_energy_eV_per_atom": -1.291, "structure_is_from": "the Materials Project"}, {"formula": "BiO2", "space_group": "C2/c", "share_of_atoms": 0.257, "formation_energy_eV_per_atom": -1.199, "structure_is_from": "the Materials Project"}], "energy_above_that_mixture_meV_per_atom": 26}, "measured": ["Measured at an unlisted temperature: a = 5.385 Å, b = 5.650 Å, c = 7.708 Å, α = 88.05°, β = 89.81° and γ = 88.46° (Ishiwata et al., Journal of Materials Chemistry 12, 3733, 2002; COD 7222310). That crystal was made under high pressure. The relaxed volume is 0.9% larger. In the measured cell, the relaxed fractional coordinates put every atom within 0.21 Å of its measured place.", "The measured magnetic order is antiferromagnetic, on a polycrystal (quoted by Wadati et al., arXiv:cond-mat/0505646, 2005).", "A real order can be non-collinear, or repeat over a longer distance than any of the few arrangements that are calculated.", "Measured: band gap 1.1 eV (triclinic distorted perovskite, powder, soft X-ray emission and absorption)."], "structure": {"cell": {"a": 5.403, "b": 5.666, "c": 7.734, "alpha": 87.88, "beta": 90.04, "gamma": 88.29}, "sites": [["Bi", "2i", 0.0086, 0.4451, 0.2311], ["Bi", "2i", 0.4891, 0.9406, 0.2773], ["Ni", "1a", 0, 0, 0], ["Ni", "1b", 0, 0, 0.5], ["Ni", "1e", 0.5, 0.5, 0], ["Ni", "1h", 0.5, 0.5, 0.5], ["O", "2i", 0.1434, 0.9651, 0.7494], ["O", "2i", 0.1659, 0.672, 0.0306], ["O", "2i", 0.2151, 0.7301, 0.4128], ["O", "2i", 0.3169, 0.1658, 0.0859], ["O", "2i", 0.3281, 0.1874, 0.4565], ["O", "2i", 0.3933, 0.4219, 0.7589]], "relaxed_in": "r²SCAN+U (U = 2.4 eV on Ni)", "before_relaxation": {"source": "a measured one from the Crystallography Open Database", "space_group": "P-1", "cell": {"a": 5.385, "b": 5.65, "c": 7.708, "alpha": 88.05, "beta": 89.81, "gamma": 88.46}, "sites": [["Bi", "2i", 0.0065, 0.4513, 0.2356], ["Bi", "2i", 0.4891, 0.9433, 0.2741], ["Ni", "1a", 0, 0, 0], ["Ni", "1b", 0, 0, 0.5], ["Ni", "1e", 0.5, 0.5, 0], ["Ni", "1h", 0.5, 0.5, 0.5], ["O", "2i", 0.1488, 0.9656, 0.7449], ["O", "2i", 0.1781, 0.676, 0.0298], ["O", "2i", 0.2203, 0.6968, 0.403], ["O", "2i", 0.3236, 0.1501, 0.0829], ["O", "2i", 0.3449, 0.1638, 0.4655], ["O", "2i", 0.407, 0.4199, 0.7607]]}}, "notes_on_the_results": {"notes": ["DFT reaches this structure both by itself and after a learned potential has taken the relaxation's first steps. No distortion of lower symmetry was looked for, except any that an order of spins or orbitals brings, so the crystal may be unstable against one.", "Through its 7 O, Bi1 shares a face with 1 Ni, edges with 2 Bi and 4 Ni, and corners with 4 Bi and 3 Ni. Through its 6 O, Bi2 shares a face with 1 Ni, edges with 2 Bi and 2 Ni, and corners with 4 Bi (Bi–O–Bi 114 to 158°) and 5 Ni. Through its 6 O, each Ni shares faces with 0 to 2 Bi, edges with 0 to 6 Bi, and corners with 2 to 6 Bi and 6 Ni (Ni–O–Ni 133 to 144°).", "Another structure of this formula, one from the Materials Project in space group P2_1/m, lies 7 meV per atom above the crystal.", "Its opposed Ni moments are equal, as in an antiferromagnet, and it counts as ferrimagnetic only because no symmetry relates their sites.", "Occupations of the d shells' natural orbitals, out of 1 for each spin, with U = 2.4 eV on Ni: Ni1, majority 1.00 × 3, 0.99 × 2 and minority 1.00, 0.99 × 2, 0.16, 0.15; Ni2, majority 1.00 × 2, 0.99 × 2, 0.98 and minority 1.00, 0.98 × 2, 0.18, 0.16; Ni3, majority 1.00 × 3, 0.99 × 2 and minority 1.00, 0.99 × 2, 0.18, 0.13; Ni4, majority 1.00 × 2, 0.99 × 3 and minority 1.00, 0.99, 0.98, 0.17, 0.15.", "The band gap is indirect, from the zone-boundary point k = (0.5, 0.5, 0.5) to the zone-boundary point k = (0.5, 0, 0). Both edges of the gap belong to the spin of the positive moments. The least direct gap within one spin lies at a point near k = (−0.05, 0.44, 0.24). Here k is in the reciprocal axes of the conventional cell."]}, "run_times": {"relaxation_and_ground_state": ["The learned potential PET-OMat, first guess at the structure, which DFT may not use (20 atoms): 8 s on 4 vCPUs (AMD EPYC).", "r²SCAN+U single point, 2 runs (20 atoms, 36 k-points, spin-polarised): 30 to 50 s each on 4 vCPUs (Intel Xeon).", "r²SCAN+U single point, 40 runs: from 9 s (20 atoms, 80 k-points, light settings) to 55 s (40 atoms, 40 k-points, spin-polarised, light settings) on 16 vCPUs, summing to 19 min.", "r²SCAN+U single point, 2 runs (20 atoms, spin-polarised): 4 s (192 k-points) and 4 s (168 k-points) on one H100 GPU.", "r²SCAN+U relaxation, 2 runs (20 atoms, spin-polarised): 70 s (36 k-points, 9 steps) and 3.0 min (80 k-points, 10 steps) on 4 vCPUs (Intel Xeon 6975P-C).", "r²SCAN+U relaxation (20 atoms, 80 k-points, spin-polarised, 8 steps): 36 s on 16 vCPUs (AMD EPYC).", "r²SCAN+U single point with band energies, 4 runs (20 atoms, spin-polarised): from 18 s (60 k-points, bands at 20 k-points) to 62 s (168 k-points, bands at 277 k-points) on 16 vCPUs (AMD EPYC), summing to 2.5 min.", "r²SCAN+U+SOC single point with band energies (20 atoms, 60 k-points, bands at 20 k-points): 4.8 min on 16 vCPUs (AMD EPYC).", "Together these used 7.5 vCPU-hours and 8 s of an H100."]}}